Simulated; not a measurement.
{"material": "amorphous LaAlO₃", "defect": "Si in place of Al", "method": "These results are calculated by density functional theory, in the hybrid HSE06 unless a key names another functional. The film is modelled by 6 periodic cells, with no surface, which were chosen from 8 for a low energy and a wide gap. First the learned potential PET-MAD-S 1.6 quenched them from the melt at about 60 K/ps, with springs to keep hot anions from pairing. r²SCAN then aged each by keeping whichever of over 100 local disturbances lowered it, and r²SCAN+rVV10 relaxed it to zero stress. Plain r²SCAN then relaxed its atoms once more. Each site is a random Al atom of a cell. The film only relaxes about the defect, and isn't melted or annealed with it, so an impurity that was there during growth may be bonded otherwise. Our plane-wave PAW DFT code relaxed each charge at fixed volume and spin, first in r²SCAN (500 eV) from distorted starts and from the neighbouring charges' structures, and then in HSE06 (450 eV) from the best of those, at the k-point (¼, ¼, ¼), with Γ too for the band edges. Spin–orbit coupling and zero-point motion are left out. Charged cells have Kumagai and Oba's correction, and vertical levels that of Gake et al., both in our own code, with the film's dielectric constants from perturbation theory in r²SCAN, at Γ in one to three of its cells.", "known_error": "In our tests, mostly on vacancies, H and main-group guests in oxides and nitrides, a site's thermodynamic level in HSE06 moved by 0.05 eV in VASP at the same structures (root mean square), by 0.2 in a cell four times as large, and by 0.2 with 60% more starts, which moved a mean of six sites by 0.1. Most hardly moved, and a few by 1 eV or more. Those starts moved HSE06's vertical levels by 0.4 eV, and formation energies in both HSE06 and r²SCAN by 0.2, apart from two sites in Si₃N₄. Where we compared them, HSE06's gaps of such cells lay from about 1.5 eV under measured ones (SiO₂ and AlN) to about 1 over (Nb₂O₅), so whether a level near an edge is in a real film's gap isn't settled.", "check_against_measurements": "In HSE06, eleven vertical levels in amorphous oxides were 0.9 eV from measured absorption, photoemission and detrapping energies (root mean square), which misses our bar of 0.6, though an absorption also has the attraction that these leave out. The error in a change was 1.2 eV, against 2.1 for predicting none. HSE06's thermodynamic levels in two silicate glasses failed against redox potentials in melts: under 80% of pairs were in order, and changes were worse than predicting none. A melt compensates each charge and these cells don't, and the errors follow the defect's charge, by about 1 eV for each unit.", "definitions": "A level is the Fermi level at which two relaxed charges are equal in energy, whatever barrier lies between them. A vertical level keeps the atoms of its first charge, and has no attraction between electron and hole. Each method's edges are its own highest filled and lowest empty levels of the same cell with nothing added. They can be tail states, and they and the film's own traps can lie on the miscoordinated atoms that a fast quench leaves. U is the level at which a charge gains an electron less that at which it loses one. It is given only at sites where every carrier is on or beside the defect, and the spin on the Si changes in both steps with no bond between anions made or broken, so its mean needn't be the difference of the mean levels. A carrier counts as spread if under about half of it lies in a sphere of 15 atoms' volume. So small a cell can't hold a shallow, hydrogen-like state. A state with no unpaired electron is spin-restricted. Each method has its own state of each charge, which is the lowest that it found, except that one with a spread carrier has to be 0.7 eV lower to count, and one with a carrier trapped elsewhere 0.5 eV. Charges that weren't tried can be lower, as the film itself can trap further carriers. A bond is any contact within 0.45 Å of the covalent radii's sum that no third atom bridges at over 80°. Formation energies have the Fermi level at the method's own valence edge, and exchange atoms with Si and fcc Al. They leave out what the glass itself gained, where undoing the defect shows a gain. If the Si held all the change, its formal valence would be the charge plus 3. An atom's spin or share is that in its Voronoi cell.", "charges_tried": ["+1", "0", "−1"], "site": "5 of 6", "place_angstrom": [11.64, 0.06, 6.78], "bonds_of_the_Al_that_was_there_in_r2scan": "O at 1.75, O at 1.77, O at 1.78, O at 1.80 Å", "the_host_cells_atoms_by_number_of_bonds_in_r2scan": {"Al": {"4": 17, "5": 4}, "La": {"5": 2, "6": 3, "7": 13, "8": 3}, "O": {"3": 23, "4": 38, "5": 2}}, "structure_before_relaxing_made_from_the_r2scan_host": {"lattice_angstrom": [[12.096, -0.073, 0.108], [-0.079, 11.02, -0.047], [0.104, -0.046, 11.244]], "positions_angstrom": {"Al1": [0.77, 8.32, 5.55], "Al2": [2.89, 8.77, 4.11], "Al3": [4.6, 5.72, 1.09], "Al4": [5.71, 1.34, 2.55], "Al5": [9.34, 0.6, 2.74], "Al6": [5.94, 9.63, 8.11], "Al7": [9.26, 5.46, 4.61], "Al8": [7.1, 4.08, 8.03], "Al9": [11.42, 5.72, 6.35], "Al10": [1.93, 6.3, 7.54], "Al11": [6.08, 7.78, 10.46], "Al12": [5.08, 6.49, 6.6], "Al13": [11.59, 6.5, 3.32], "Al14": [3.02, 8.82, 7.15], "Al15": [7.51, 5.33, 10.33], "Al16": [8.92, 10.6, 7.87], "Al17": [7.37, 9.77, 1.69], "Al18": [12.08, 1.27, 9.54], "Al19": [9.85, -0.16, 10.96], "Al20": [2.77, 9.16, 10.23], "La21": [2.31, 1.0, 4.18], "La22": [10.64, 4.57, 9.66], "La23": [2.7, 2.01, 0.45], "La24": [9.86, 9.1, 4.39], "La25": [9.48, 7.28, 0.85], "La26": [8.74, 2.22, 5.39], "La27": [1.43, 6.04, 11.43], "La28": [11.6, 3.18, 2.11], "La29": [7.63, 3.83, 2.19], "La30": [2.76, 5.39, 3.71], "La31": [8.23, 7.25, 7.61], "La32": [3.66, 0.78, 8.26], "La33": [4.22, 4.38, 9.4], "La34": [6.47, 6.92, 3.92], "La35": [6.75, 1.45, 10.27], "La36": [4.19, 9.48, 1.5], "La37": [0.3, 10.07, 1.31], "La38": [5.9, 10.49, 5.09], "La39": [1.32, 3.11, 7.17], "La40": [5.02, 3.24, 5.57], "La41": [11.62, 8.39, 9.1], "O42": [11.49, 2.68, 8.63], "O43": [7.3, 10.29, 7.16], "O44": [4.6, 9.65, 7.0], "O45": [2.32, 9.49, 5.63], "O46": [11.35, 8.01, 2.48], "O47": [9.45, 2.34, 2.91], "O48": [8.75, 7.04, 5.16], "O49": [3.62, 3.14, 7.52], "O50": [7.16, 2.69, 7.01], "O51": [4.24, 8.27, 10.6], "O52": [6.11, 10.66, 2.53], "O53": [11.71, 9.58, 5.78], "O54": [2.76, 3.28, 4.66], "O55": [4.47, 2.16, 10.04], "O56": [4.62, 8.75, 3.91], "O57": [11.27, 0.91, 11.1], "O58": [-0.23, -0.1, 8.42], "O59": [3.54, 6.91, 1.84], "O60": [8.41, 5.06, 8.61], "O61": [12.29, 3.92, 11.41], "O62": [4.32, 0.97, 5.65], "O63": [11.53, 6.98, 5.07], "O64": [2.51, 9.65, 8.6], "O65": [7.77, 4.57, 4.43], "O66": [1.98, 5.44, 9.04], "O67": [6.65, 3.78, 9.73], "O68": [1.1, 1.65, 2.17], "O69": [12.77, 1.2, 6.09], "O70": [11.29, 6.51, 10.73], "O71": [5.56, -0.17, 9.3], "O72": [1.31, 8.35, 10.8], "O73": [10.83, -0.25, 2.89], "O74": [5.66, 6.04, -0.34], "O75": [2.19, 9.79, 2.88], "O76": [5.73, 5.24, 2.34], "O77": [1.04, 5.3, 6.37], "O78": [2.63, 10.62, 0.06], "O79": [8.4, 11.07, 4.15], "O80": [8.85, 0.26, 9.56], "O81": [6.43, 9.0, 0.47], "O82": [10.46, 9.27, 11.1], "O83": [8.1, 8.48, 2.64], "O84": [10.34, 4.51, 5.63], "O85": [10.87, 6.28, 7.9], "O86": [10.03, 5.63, 3.01], "O87": [1.72, 1.71, 9.43], "O88": [9.61, 9.0, 7.96], "O89": [6.29, 7.61, 6.07], "O90": [1.84, 7.41, 4.37], "O91": [8.64, 4.79, 0.24], "O92": [3.54, 7.05, 7.26], "O93": [5.81, 5.16, 7.52], "O94": [4.0, 1.18, 2.36], "O95": [3.38, 4.54, 0.5], "O96": [6.25, 8.08, 8.74], "O97": [9.91, 0.51, 6.69], "O98": [7.94, 7.06, 10.34], "O99": [1.18, 7.84, 7.22], "O100": [4.66, 5.67, 5.09], "O101": [8.62, 0.02, 1.17], "O102": [6.44, 2.14, 1.2], "O103": [12.73, 5.33, 2.68], "O104": [6.43, 2.05, 4.0], "Si105": [11.64, 0.06, 6.78]}}, "gap_in_hse06_ev": 5.19, "gap_in_r2scan_ev": 4.09, "levels": [{"charges": "+1/0", "above_valence_edge_in_hse06_ev": 4.66, "below_conduction_edge_in_hse06_ev": 0.54, "above_valence_edge_in_r2scan_ev": 3.75, "notes_on_hse06": ["Here a carrier lies mainly on the film's atoms beyond the defect's first neighbours at charge 0, in a trap that the film has anyway or that the defect made."]}, {"charges": "0/−1", "above_valence_edge_in_hse06_ev": 5.42, "below_conduction_edge_in_hse06_ev": -0.23, "above_valence_edge_in_r2scan_ev": 4.63, "notes_on_hse06": ["Here it lies above the conduction edge, so charge −1 is at best metastable.", "Here a carrier lies mainly on the film's atoms beyond the defect's first neighbours at charge 0, in a trap that the film has anyway or that the defect made."]}], "vertical_levels": [{"from_charge": "−1", "to_charge": "0", "above_valence_edge_in_hse06_ev": 2.05, "below_conduction_edge_in_hse06_ev": 3.14}], "states_in_hse06": [{"charge": "+1", "unpaired_electrons": 0, "lowest_of_the_charges_tried_at_fermi_levels": "below 4.66 eV", "formation_energy_in_r2scan_ev": -1.94, "correction_included_in_hse06_ev": 0.12, "bonds_of_the_added_Si": "O at 1.62, O at 1.64, O at 1.66, O at 1.66 Å", "unpaired_electrons_tried_in_either_method": [0], "starts": {"HSE06": 1, "r²SCAN": 9}, "largest_force_ev_per_angstrom": 0.044, "relaxed_positions_of_atoms_that_moved_over_0.15_angstrom": {"O57": [11.32, 0.79, 11.01], "O58": [-0.18, -0.07, 8.24], "O69": [12.59, 1.14, 6.07]}}, {"charge": "0", "unpaired_electrons": 1, "carriers": "some trapped elsewhere in the film", "lowest_of_the_charges_tried_at_fermi_levels": "above 4.66 eV", "formation_energy_in_r2scan_ev": 1.81, "bonds_of_the_added_Si": "O at 1.62, O at 1.63, O at 1.65, O at 1.66 Å", "atoms_with_most_spin": [{"atom": "La34", "spin": 0.23, "from_the_added_atom_angstrom": 7.1, "bonds": "O at 2.31, O at 2.51, O at 2.54, O at 2.61, O at 2.65, O at 2.66, O at 2.80 Å"}, {"atom": "La29", "spin": 0.22, "from_the_added_atom_angstrom": 7.3, "bonds": "O at 2.31, O at 2.36, O at 2.40, O at 2.44, O at 2.53, O at 2.90 Å"}, {"atom": "La25", "spin": 0.19, "from_the_added_atom_angstrom": 7.1, "bonds": "O at 2.36, O at 2.42, O at 2.49, O at 2.58, O at 2.66, O at 2.74, O at 2.74 Å"}], "other_minima": [{"uncorrected_energy_over_this_in_hse06_ev": 0.34, "unpaired_electrons": 1}], "unpaired_electrons_tried_in_either_method": [1], "starts": {"HSE06": 2, "r²SCAN": 18}, "largest_force_ev_per_angstrom": 0.038, "relaxed_positions_of_atoms_that_moved_over_0.15_angstrom": {"Al13": [11.73, 6.57, 3.39], "La25": [9.41, 7.18, 0.97], "La28": [11.6, 3.33, 2.22], "La41": [11.55, 8.27, 9.19], "O57": [11.34, 0.74, 11.0], "O58": [-0.17, -0.09, 8.24], "O69": [12.6, 1.14, 6.08], "O76": [5.44, 5.09, 2.47], "O86": [10.23, 5.59, 3.05]}}, {"charge": "−1", "unpaired_electrons": 0, "carriers": "on or beside the defect", "formation_energy_in_r2scan_ev": 6.44, "correction_included_in_hse06_ev": 0.07, "bonds_of_the_added_Si": "O at 1.68, O at 1.71, O at 1.75, La at 3.19 Å", "other_minima": [{"uncorrected_energy_over_this_in_hse06_ev": -0.36, "unpaired_electrons": 2, "carriers": "some away from the defect"}, {"uncorrected_energy_over_this_in_hse06_ev": 0.12, "unpaired_electrons": 0}], "unpaired_electrons_tried_in_either_method": [0, 2], "starts": {"HSE06": 5, "r²SCAN": 23}, "largest_force_ev_per_angstrom": 0.04, "relaxed_positions_of_atoms_that_moved_over_0.15_angstrom": {"Al1": [1.0, 8.19, 5.1], "Al2": [3.25, 8.27, 3.66], "Al3": [4.65, 5.9, 1.16], "Al12": [4.99, 6.29, 6.49], "Al13": [11.59, 6.2, 3.19], "Al14": [3.09, 8.79, 6.96], "Al18": [12.02, 1.47, 9.61], "La21": [2.25, 0.56, 4.26], "La22": [10.53, 4.65, 9.51], "La23": [2.73, 1.93, 0.6], "La24": [10.07, 9.22, 4.57], "La27": [1.16, 6.08, 11.43], "La28": [11.54, 2.85, 1.86], "La30": [2.74, 4.99, 3.54], "La32": [3.53, 0.72, 8.59], "La33": [4.09, 4.38, 9.5], "La36": [4.35, 9.67, 1.33], "La37": [0.36, 9.77, 1.59], "La39": [1.3, 3.03, 7.02], "La40": [4.87, 3.06, 5.68], "La41": [11.68, 8.47, 8.96], "O45": [2.58, 9.21, 5.31], "O46": [11.72, 7.41, 1.94], "O49": [3.52, 2.96, 7.66], "O53": [12.3, 9.31, 4.17], "O54": [2.59, 3.07, 4.79], "O55": [4.44, 2.2, 10.22], "O56": [4.95, 8.72, 3.89], "O57": [11.1, 1.17, 11.11], "O58": [-0.27, 0.08, 8.48], "O59": [3.83, 7.14, 2.13], "O60": [8.26, 5.09, 8.53], "O61": [12.05, 4.03, 11.32], "O62": [4.2, 0.84, 5.57], "O63": [11.61, 6.87, 4.87], "O64": [2.47, 9.47, 8.49], "O66": [2.01, 5.61, 9.05], "O68": [1.1, 1.38, 2.18], "O69": [12.64, 0.98, 6.18], "O70": [11.22, 6.6, 10.47], "O73": [10.68, -0.38, 2.74], "O75": [2.51, 9.57, 2.66], "O76": [5.93, 5.36, 2.23], "O78": [2.83, 10.69, -0.22], "O79": [8.47, 11.12, 4.28], "O85": [10.77, 6.4, 7.76], "O87": [1.66, 1.79, 9.65], "O89": [6.29, 7.35, 6.11], "O90": [2.05, 7.07, 4.15], "O93": [5.54, 5.0, 7.55], "O95": [3.33, 4.74, 0.77], "O97": [9.94, 0.67, 6.88], "O99": [1.11, 7.83, 6.91], "O100": [4.6, 5.44, 4.99], "O103": [12.66, 4.88, 2.74], "Si105": [11.54, -0.06, 6.91]}}]}